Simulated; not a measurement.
{"film": "RuAl", "face": "RuAl(110)", "precursor": "RuCl4", "co_reactants": ["Al(N(CH3)2)3", "H2"], "about": "A calculated cycle of thermal atomic layer deposition (ALD), in growth on one face of the film itself, so it says nothing of nucleation on another material. Its values are calculated, and use a measurement only where they say so. The precursor and the process may never have been tried, and volatility wasn't calculated. * marks an adsorbed species, (g) a gas and (s) a solid. Formulas show which atoms are joined, and no multiple bonds.", "caveat": "In rev-vdW-DF2's tests of this slab with Cl, CO and an adatom, a finer k-mesh than the energies' moved an energy of adsorption by up to 0.007 eV (0.4%), a wider cell (where the site was the same) by 0.01 eV (0.6%), and more held layers by 0.05 eV (2.7%), where the percentages are of those energies' mean size. The clean slab has no moment in rev-vdW-DF2, but r²SCAN+rVV10 has a magnetic state that is 1 meV an atom lower, which isn't used.", "series": ["Thermal ALD on RuAl(110) with Al(N(CH3)2)3 and then H2, in which the metal's precursor changes", "Thermal ALD on RuAl(110) from RuCl4, in which the co-reactant changes", "Thermal ALD from RuCl4 and Al(N(CH3)2)3 and then H2, in which the film or its face changes"], "conditions": "RuCl4 at 10 Pa for 2 s, then Al(N(CH3)2)3 at 100 Pa for 10 s, then H2 at 100 Pa for 10 s, each followed by 5 s in vacuum. Single RuCl4 units are in equilibrium with larger molecules, which are taken to land as such units with no barrier. Single Al(N(CH3)2)3 units are in equilibrium with larger molecules, which are taken to land as such units with no barrier.", "method": {"slab": "The slab was cut from the crystal at rev-vdW-DF2's lattice (a = 2.993 Å), and is 6.3 Å thick, with its lowest 50% of atoms held and Al and Ru outermost. In rev-vdW-DF2 its surface energy is 42% above that of the lowest face that was tried, (100), at chemical potentials midway between those of the film's equilibria with its two neighbouring solids.", "dft": "Plane-wave PAW DFT in our DFT code. Each adsorbed fragment and each step was calculated alone on a slab about 11 to 14 Å wide. Learned potentials proposed poses and paths, and rev-vdW-DF2 gave the structures and the adsorbates' harmonic vibrations. r²SCAN+rVV10, optB88-vdW and RPBE are single points on those. optB88-vdW is close kin to rev-vdW-DF2, so their agreement shows little. RPBE has no dispersion, and can leave a molecule unbound on those structures, which acts as a false barrier to its landing, so its kinetics means little for bulky precursors. r²SCAN+rVV10 would make this slab a magnet, so for states with a moment it ran without spin, and rev-vdW-DF2's change with spin was added. ", "network": "The steps were listed by rule: the loss of each ligand, the scissions of small fragments, chosen transfers of H and of ligands, and the ways to volatile products. A step outside that list may be faster. A metal complex or silane that any of our cycles doses is taken only in the pose in which it lands, even where a step makes it on the face. Some have a form that is lower by 0.2 to about 2 eV, so such a step can be far too slow. A larger ligand breaks down only by the one or two routes that a rough search with the learned potential PET-MAD found easiest, and takes H in one order. That choice matters: for one Ru precursor, adding other cycles' carbon fragments cut the growth 7 to 600 times, and the precursor's own deposition thousands of times. The co-reactant by itself runs on all this cycle's steps, which depend on the precursor's ligands, so its own deposit, and whether growth counts as self-limited, can differ greatly between cycles on one face.", "rates": "Harmonic transition-state theory, on the adsorbates' own modes less a saddle's lowest, with those under 50 cm⁻¹ raised to that, and ideal gases with their full entropy. There's no tunnelling, and equivalent paths count once. Diffusion and a molecule's landing in its adsorbed state are assumed to have no barrier. An atom joins or leaves a solid, with no barrier, as a bare adatom. On a flat face a lone one usually lies well above the solid, so the last ligand may leave more easily at a real step or island. A metal atom can also do so with one of the face's O, as at a kink, and in a further run with one halogen. Either can give etching, which may or may not be real. Where DFT's layers of a compound film's own elements, or of Al or Zn, gather into islands, atoms also pass straight between those and the solids, which can speed etching as well as growth, though a step's values are a lone adatom's. Other atoms first have to leave theirs.", "simulation": "Our own mean-field rate equations, with 15 sites a nm² and nothing fitted to measurements, ran from the clean face for up to 100 cycles. Residues can go on building up for thousands, so even a growth that isn't marked as still changing may later fall, or stop. By-products never return, one with a metal, Si or B but no C or H leaves no faster than its vapour pressure in that functional allows (where it isn't also a reactant, and the calculated solids and 100 Pa of O2 can make it up; RPBE's is often many powers of ten above the others', and can give false etching), and the face keeps its structure. In a cycle, residues stay on top and block the face, and a solid that their chemical potentials favour is only noted. The precursor was also run by itself, on the steps that all its cycles on this face share, and once more with its metal's carbides, nitrides, oxides and phosphides free to grow and one atomic layer of the film within reach. Any carbon of its own can also become graphite, with no barrier, in a third such run, and in no other. In those three its own O, and its N except on a nitride, are crowded as its other fragments are. No other solid has a surface of its own, so the model can miss the growth of an oxide that ends a real window. The cycles ended sooner only where they repeated exactly, or were very slow to integrate. Any others are marked as still changing if their deposit varied by over 5% plus 0.005 atoms a nm² in the last 30, unless they swing. A swing's mean can depend on the time steps. The metal and each calculated compound of the film's two elements can grow, with no barrier to nucleation or to mixing, though a bare metal atom reaches a compound only through its pure solid, and one atomic layer of the earlier film can react in each cycle, or in the whole of a reactant's run by itself. Many windows rest on that depth. Bare foreign adatoms that are under 1e-20 a site name no solid, unless the face also holds islands of them, or bare carbon chains. A gas whose solids weren't calculated is assumed to have another halide's vapour pressure: RuCl3 takes RuI3's. In rev-vdW-DF2 at 300 °C, 37 pairs of one metal's like chlorides, bromides and iodides, of which at least one was under 100 Pa, differed by a mean 0.8 powers of ten (6% of the free energy of vaporisation), and Mo's and Rh's fluorides by up to 4.", "crowding": "A fragment's binding weakens as in DFT's layers of it, or of one with the same two or more atoms other than H, and steeply beyond the densest, which a small cell can make too sharp for a large ligand. Any other, and NH3, is raised by the layer's spreading pressure times its van der Waals footprint, and if it's volatile by at most its binding. Any attraction in DFT's layers is left out, unless single atoms gather into islands. A gas with a calculated vapour pressure counts as volatile above 1e-4 Pa, a sharp switch that can itself start or stop the growth. Only this cycle's own layers lend their curves, so another cycle on this face may crowd the same fragment differently. A molecule that may lie on top of the layer takes almost no room, so one that evaporates slowly can pile up past a layer. A metal complex's saddle is raised as its reactants are, and any other by the mean of its two sides. There are no hydrogen bonds between unlike species, so NH3 and H2O are hindered too much. In 5678 of our rev-vdW-DF2 calculations of a fragment or a saddle in a layer of another, made after this rule was chosen, the mean rise was 0.52 eV, and 0.80 eV by this rule, whose mean error was 0.50 eV (77% of the rises' mean size). 40% of those layers were of O, CO, Cl or F, and 75% on pure metals. A full layer can jam, since a step's products need their whole size in it, which can give a false lack of growth. Growth can be very sensitive to those sizes: making one residue 7% smaller cut one cycle's a hundredfold, and giving fragments that differ only in H their own sizes, in place of one, moved some onsets by over 200 K, in several functionals alike. The model also assumes that H crowds only H, that bare metal atoms crowd only each other, that a co-reactant's own O, N, halogen, Si, B, Al or Zn species crowd only each other (but for O beside a halide or oxide precursor), and that all the rest crowd each other. In DFT's layers those groups do crowd each other. The assumption stands in for a real layer's defects and for reactions on top of it, so the groups' amounts can add up to more than a real face holds. One further run has a single group. Where a layer was calculated in two cells, and its lone fragment binds more strongly in the wider one than in the narrower, that gain is left out, as is any smaller repulsion."}, "checks_against_measurements": ["This model missed our pass mark against published processes (70% of each outcome right, and temperatures within 50 K, better than guessing their median and 75% in order). So did an earlier version, whose cases guided its changes. It ran at its own doses, on flat faces, and is fitted to no case, but wasn't built blind to any. Growth counted, self-limited or not, at any temperature that the paper tried, unless one foreign solid stayed favoured. The figures are rev-vdW-DF2's. Its new cases are too few for a pass. Of 6 processes that grew the metal, it grew it in 3, but all of those are just old cases with one more dose. In 6 that grew an oxide or a nitride, it grew no metal, but nothing else either. For 7 precursors, its temperatures of decomposition were a mean 219 K from the published ones (42% of the absolute temperature; +162 K with its sign), or 120 K (23%; +40 K) if their carbon can become graphite, against 85 K for guessing their median. Many of the published ones are only upper bounds, and one is disputed. On the old cases, which are no test of the changes, it grew the metal in 19 of the 24 that did (RPBE in 4, and rev-vdW-DF2 in 2 if every adsorbate crowds every other), and wrongly in 3 of the 11 that didn't. It was off by 78 K (16%; +58 K) in 18 lowest reported temperatures of growth, against 47 K for guessing, and by 267 K (50%; +255 K) in 8 of decomposition, or 126 K (24%; +37 K) with graphite, against 86 K. Temperatures outside 50 to 650 °C count as those ends, and without graphite 9 of the 15 precursors didn't decompose below 650 °C. Most of the processes that grew the metal burn the ligands of Ru, Rh or Ir, and none confirms the model's growth from a chloride, or of a silicide or an aluminide.", "The model also missed our pass mark on published processes for Co, Cu, Ni, Pt, W and four nitrides, with no silicide or aluminide among them. They were listed beforehand, but the model was then changed after runs on closely related cycles, and a few weren't calculated. In rev-vdW-DF2 it grew the metal in 13 of 15 that did (7 if every adsorbate crowds every other, and 4 in RPBE), though two of those were only a Cu precursor's own decomposition. The count stayed at 13 until more of nitrogen's steps were added, which made it 14, but that came after these results had been seen, so the gain is no test. It grew the metal in just 2 of 12 more that had been set aside as poorer tests. It grew a conducting nitride in 2 of 10 that did, and only from 450 °C. Of 28 that gave an oxide, another nitride or nothing, it wrongly grew the conductor in 11 (4 with that crowding), and nothing in 14. With O₂ or O₃ as the only co-reactant, all 12 processes of Co, Cu, Ni and W really gave oxides, but it gave the metal in 7. It was off by a mean 122 K (23% of the absolute temperature; +89 K with its sign) in 11 lowest reported temperatures of growth, most of all on the nitrides, against 79 K for guessing their median. In 11 temperatures of decomposition, many only bounds and none on Cu or Ni, it was off by 264 K (51%; +264 K), or 135 K (26%; +84 K) with graphite, against 66 K. Those figures count as 650 °C the 2 that didn't grow below that, and the 7 that didn't decompose (1 with graphite).", "Against the tabulated enthalpies of 26 whole reactions of 12 precursors (halides, carbonyls and RuO₄), for each molecule of precursor, the mean absolute error was 1.57 eV (47% of the mean size) in rev-vdW-DF2, 1.59 (47%) in r²SCAN+rVV10, 1.94 (57%) in optB88-vdW and 1.76 (52%) in RPBE. Every one was too far uphill in every method, so the methods' spread doesn't show this error. VASP repeated three of them in all but RPBE, and was a further 0.05 to 0.36 eV uphill (2% to 13% of the error). In rev-vdW-DF2, 93 differences between them of over 0.3 eV (5.1 on average) were 15% off, and 95% had the right sign. So rev-vdW-DF2 missed our pass mark (0.5 eV and 15%). For 3 that burn two precursors' ligands, the mean absolute error was 5.53 eV (8.9% of the mean size) in rev-vdW-DF2, 4.46 (7.1%) in r²SCAN+rVV10, 5.67 (9.1%) in optB88-vdW and 4.88 (7.8%) in RPBE. So rev-vdW-DF2 missed our pass mark (the same).", "Against 15 barriers of small molecules on Ru, Rh, Ir and NiAl, derived from measurements (three are those of functionals that match molecular beams, one of them RPBE), the mean absolute error was 0.41 eV (46% of the mean size) in rev-vdW-DF2, 0.50 (55%) in r²SCAN+rVV10, 0.35 (39%) in optB88-vdW and 0.16 (18%) in RPBE. On average rev-vdW-DF2 put the 7 from the gas 0.56 eV (77%) too low, the 5 splittings on the surface 0.29 eV (31%) too low and the 3 recombinations 0.28 eV (22%) too high. In rev-vdW-DF2, 29 differences between them of over 0.2 eV (0.87 on average) were 58% off, and 86% had the right sign. So rev-vdW-DF2 missed our pass mark (0.2 eV and 25%, with differences under 50% off and 85% right in sign). RPBE met it. Trends between faces are barely tested. No measured case had a halogen, a precursor or a large ligand, or was on Mo or a silicide.", "Against 9 binding energies of H, O and small molecules on Ru, Rh and Ir, derived from measurements, the mean absolute error was 0.33 eV (29% of the mean size) in rev-vdW-DF2, 0.49 (43%) in r²SCAN+rVV10, 0.33 (29%) in optB88-vdW and 0.29 (25%) in RPBE. In rev-vdW-DF2, all of them were too strong. RPBE's error is mostly that of NH₃ and two alkanes, which it binds too weakly or not at all. In rev-vdW-DF2, 7 differences between them of over 0.2 eV (0.61 on average) were 25% off, and 100% had the right sign. So rev-vdW-DF2 missed our pass mark (0.2 eV and 25%, with differences under 50% off and 85% right in sign). Trends between faces are barely tested. No measured case had a halogen, a precursor or a large ligand, or was on Mo or a compound."], "this_network": {"fragments": 70, "steps": {"with a saddle": 107, "with an estimated top": 4, "dropped, since a fragment of theirs falls apart by itself": 2}, "layers": 16}, "how_steps_are_given": "Each functional's list is the reaction energy and the barrier (electronic, in eV), and log10 of the rate constant per second at 200, 300 and 400 °C. All are for the bare face, and count from reactants that lie apart, so crowding changes them. A rate is the constant times each reactant's coverage, and a landing's is for one site at its dose's pressure. The bonds and the prefactor are rev-vdW-DF2's, and the prefactor goes with the electronic barrier at 300 °C. The lists of fastest steps rank only scissions, chosen transfers and desorption, and not additions or most other reverse steps, which may be faster.", "cycle": {"simulation": "rev-vdW-DF2's at 325 °C", "outcome": "self-limited growth; a dose converts or removes nearly all of the main solid within reach, so the amounts may depend on that assumed depth", "its last cycle's balance for each Ru atom, to two figures, without traces but with side reactions, which an endless supply of gas can make huge": "1.3 [Al(N(CH3)2)3]2(g) + 0.28 Al(N(CH3)2)3(g) + RuCl4(g) → 0.26 Ru2Al3(s) + 0.46 RuAl(s) + 0.5 Al(N(CH3)2)2Cl(g) + AlCl3(g) + 0.23 HN(CH3)2(g) + 2.5 CH3NCH2(g) + 0.36 C2H4(g) + 1.9 C2H2(g) + 0.19 Cl2(g) + 4.8 HCN(g) + 9.9 H2(g) + 0.3 CH4(g)", "route": "One closed route along that cycle's net flows, for one unit of Ru2Al3. Others run beside it, so its net reaction needn't be the balance. On balance this route takes up no H2.", "net": {"reaction": "17/6 [Al(N(CH3)2)3]2(g) + 2 RuCl4(g) → Ru2Al3(s) + 8/3 AlCl3(g) + 17 CH3NCH2(g) + 17/2 H2(g)", "electronic energy, and free energy at 200, 300 and 400 °C with each gas at 1 bar, in eV": {"rev-vdW-DF2": [14.81, -5.66, -9.25, -12.86], "r²SCAN+rVV10": [17.08, -3.39, -6.98, -10.58], "optB88-vdW": [15.89, -4.57, -8.16, -11.77], "RPBE": [7.72, -12.75, -16.34, -19.94]}, "agreement": "The functionals agree on the sign at 300 °C, where they differ by up to 9.36 eV, or 92% of its mean size.", "by_other_methods": {"about": "Enthalpy at 298 K, partly from measurement. The gases and the solid's free atoms are in each method, in Gaussians, with rev-vdW-DF2's vibrations. The atoms condense by their elements' measured enthalpies of sublimation (CRC Handbook, 2000), and a compound forms from its elements in rev-vdW-DF2. It has no spin–orbit coupling, whose lowering of a heavy atom would put deposition further downhill. No rate or simulation uses it. Against the tabulated enthalpies of 12 reductions of gaseous halides and oxides by H₂, the mean absolute error was 0.46 eV (20% of the mean size) in ωB97M-V, 0.55 (23%) in ωB97M(2) and 0.35 (15%) in CCSD(T). So ωB97M-V missed our pass mark (0.5 eV and 15%). On the 26 reactions by which the slabs' methods were checked, the mean absolute error was 0.72 eV (21% of the mean size) in ωB97M-V, 0.85 (25%) in ωB97M(2) and 0.32 (9.4%) in CCSD(T). On the 3 that burn ligands, the mean absolute error was 1.68 eV (2.7% of the mean size) in ωB97M-V, 1.68 (2.7%) in ωB97M(2) and 0.32 (2.1%) in CCSD(T) (on the 1 that gave a value). No scored case had Rh or Ir.", "enthalpy_at_25_°C_eV": {"ωB97M-V": 12.38, "ωB97M(2)": 12.82}}}, "doses": [{"dose": "RuCl4", "sum": "8/9 Ru2Al3(s) + 2 RuCl4(g) → 34/9 Ru(s) + 8/3 AlCl3(g)", "steps": [{"step": "RuCl4(g) → RuCl4*", "times": "2", "rev-vdW-DF2": [-5.91, 0.0, 3.7, 3.7, 3.6], "r²SCAN+rVV10": [-6.32, 0.0, 3.3, 3.7, 3.6], "optB88-vdW": [-5.86, 0.0, 3.7, 3.7, 3.6], "RPBE": [-4.04, 0.0, 3.7, 3.7, 3.6]}, {"step": "RuCl4* → RuCl3* + Cl*", "times": "2", "rev-vdW-DF2": [0.3, 0.51, 7.7, 8.6, 9.2], "r²SCAN+rVV10": [0.3, 0.47, 8.0, 8.9, 9.5], "optB88-vdW": [0.38, 0.5, 7.7, 8.6, 9.3], "RPBE": [0.44, 0.5, 7.8, 8.7, 9.3], "bonds_at_the_saddle": "Ru–Cl 3.01 Å", "log10_prefactor": 13.0}, {"step": "RuCl3* → RuCl2* + Cl*", "times": "2", "rev-vdW-DF2": [-0.45, 0.12, 11.4, 11.6, 11.7], "r²SCAN+rVV10": [-0.44, 0.17, 10.9, 11.2, 11.4], "optB88-vdW": [-0.47, 0.1, 11.6, 11.8, 11.9], "RPBE": [-0.59, 0.05, 12.2, 12.3, 12.3], "bonds_at_the_saddle": "Ru–Cl 3.06 Å", "log10_prefactor": 12.7}, {"step": "RuCl2* → RuCl* + Cl*", "times": "2", "rev-vdW-DF2": [-0.27, 0.41, 8.0, 8.8, 9.3], "r²SCAN+rVV10": [-0.23, 0.38, 8.4, 9.1, 9.6], "optB88-vdW": [-0.25, 0.41, 8.1, 8.8, 9.4], "RPBE": [-0.36, 0.39, 8.3, 9.0, 9.5], "bonds_at_the_saddle": "Ru–Cl 3.33 Å", "log10_prefactor": 12.4}, {"step": "RuCl* → Ru* + Cl*", "times": "2", "rev-vdW-DF2": [0.26, 0.54, 6.6, 7.6, 8.3], "r²SCAN+rVV10": [0.22, 0.55, 6.5, 7.6, 8.3], "optB88-vdW": [0.29, 0.55, 6.6, 7.6, 8.3], "RPBE": [0.52, 0.76, 4.3, 5.7, 6.7], "bonds_at_the_saddle": "Ru–Cl 2.88 Å", "log10_prefactor": 12.4}, {"step": "Ru* → Ru(s)", "times": "2", "reaction_energy_eV": {"rev-vdW-DF2": -1.53, "r²SCAN+rVV10": -1.58, "optB88-vdW": -1.46, "RPBE": -1.42}}, {"step": "Ru2Al3(s) → 2 RuAl(s) + Al*", "times": "8/9", "reaction_energy_eV": {"rev-vdW-DF2": -0.04, "r²SCAN+rVV10": 0.12, "optB88-vdW": -0.08, "RPBE": 0.21}}, {"step": "RuAl(s) → Ru(s) + Al*", "times": "16/9", "reaction_energy_eV": {"rev-vdW-DF2": 0.38, "r²SCAN+rVV10": 0.54, "optB88-vdW": 0.37, "RPBE": 0.63}}, {"step": "Al* + Cl* → AlCl*", "times": "8/3", "rev-vdW-DF2": [-0.32, 0.32, 9.6, 10.2, 10.6], "r²SCAN+rVV10": [-0.36, 0.41, 8.7, 9.4, 10.0], "optB88-vdW": [-0.38, 0.27, 10.1, 10.6, 11.0], "RPBE": [-0.73, 0.2, 10.9, 11.2, 11.5], "bonds_at_the_saddle": "Al–Cl 2.44 Å", "log10_prefactor": 13.0}, {"step": "AlCl* + Cl* → AlCl2*", "times": "8/3", "rev-vdW-DF2": [0.18, 0.29, 9.5, 10.1, 10.5], "r²SCAN+rVV10": [0.18, 0.31, 9.4, 9.9, 10.3], "optB88-vdW": [0.12, 0.26, 9.9, 10.4, 10.7], "RPBE": [0.07, 0.24, 10.1, 10.6, 10.9], "bonds_at_the_saddle": "Al–Cl 2.61 Å", "log10_prefactor": 12.6}, {"step": "AlCl2* + Cl* → AlCl3*, with no saddle by assumption", "times": "8/3", "note": "Many starts of AlCl3* fell apart as they relaxed on the learned potential PET-MAD, so the simulation lets it split and rejoin with no saddle, beside any path that has one. DFT didn't test that.", "reaction_energy_eV": {"rev-vdW-DF2": 0.0, "r²SCAN+rVV10": -0.04, "optB88-vdW": -0.06, "RPBE": -0.02}}, {"step": "AlCl3* → AlCl3(g)", "times": "8/3", "rev-vdW-DF2": [2.3, 2.3, -7.3, -3.2, -0.4], "r²SCAN+rVV10": [2.6, 2.6, -10.5, -5.9, -2.7], "optB88-vdW": [2.28, 2.28, -7.1, -3.1, -0.3], "RPBE": [1.22, 1.22, 4.2, 6.3, 7.7], "log10_prefactor": 17.0}]}, {"dose": "Al(N(CH3)2)3", "sum": "34/9 Ru(s) + 17/6 [Al(N(CH3)2)3]2(g) → 17/9 Ru2Al3(s) + 17 CH3NCH2(g) + 17/2 H2(g)", "steps": [{"step": "[Al(N(CH3)2)3]2(g) → 2 Al(N(CH3)2)3*", "times": "17/6", "rev-vdW-DF2": [-4.03, 0.0, 4.7, 4.6, 4.3], "r²SCAN+rVV10": [-4.52, 0.0, 4.7, 4.6, 4.5], "optB88-vdW": [-3.83, 0.0, 4.7, 4.6, 4.5], "RPBE": [-0.44, 0.0, -4.5, -6.8, -8.4]}, {"step": "Al(N(CH3)2)3* → Al(N(CH3)2)2* + N(CH3)2*", "times": "17/3", "rev-vdW-DF2": [0.28, 0.59, 7.0, 8.1, 8.9], "r²SCAN+rVV10": [0.33, 0.61, 6.7, 7.9, 8.8], "optB88-vdW": [0.34, 0.57, 7.2, 8.3, 9.1], "RPBE": [0.27, 0.41, 8.9, 9.7, 10.3], "bonds_at_the_saddle": "Al–N 2.25 Å", "log10_prefactor": 13.3}, {"step": "Al(N(CH3)2)2* → Al(N(CH3)2)* + N(CH3)2*", "times": "17/3", "rev-vdW-DF2": [0.24, 0.56, 8.0, 9.1, 9.9], "r²SCAN+rVV10": [0.25, 0.56, 8.0, 9.1, 10.0], "optB88-vdW": [0.25, 0.54, 8.3, 9.4, 10.2], "RPBE": [-0.16, 0.27, 11.1, 11.7, 12.2], "bonds_at_the_saddle": "Al–N 2.29 Å", "log10_prefactor": 14.1}, {"step": "Al(N(CH3)2)* → Al* + N(CH3)2*", "times": "17/3", "rev-vdW-DF2": [0.35, 0.77, 3.4, 4.8, 5.7], "r²SCAN+rVV10": [0.4, 0.84, 2.7, 4.2, 5.2], "optB88-vdW": [0.4, 0.81, 3.0, 4.4, 5.4], "RPBE": [1.04, 1.43, -3.6, -1.0, 0.8], "bonds_at_the_saddle": "Al–N 2.34 Å", "log10_prefactor": 11.5}, {"step": "N(CH3)2* → CH3NCH2* + H*", "times": "17", "rev-vdW-DF2": [-0.7, 0.27, 10.9, 11.3, 11.5], "r²SCAN+rVV10": [-0.88, 0.25, 11.2, 11.5, 11.7], "optB88-vdW": [-0.55, 0.36, 10.0, 10.5, 10.9], "RPBE": [-0.59, 0.33, 10.3, 10.7, 11.0], "bonds_at_the_saddle": "C–H 1.50 Å", "log10_prefactor": 13.7}, {"step": "CH3NCH2* → CH3NCH2(g)", "times": "17", "rev-vdW-DF2": [1.91, 1.91, -2.2, 1.3, 3.8], "r²SCAN+rVV10": [2.15, 2.15, -4.8, -0.9, 1.9], "optB88-vdW": [1.8, 1.8, -1.0, 2.3, 4.6], "RPBE": [0.85, 0.85, 9.1, 10.6, 11.7], "log10_prefactor": 18.1}, {"step": "2/3 Ru(s) + Al* → 1/3 Ru2Al3(s)", "times": "17/3", "reaction_energy_eV": {"rev-vdW-DF2": -0.24, "r²SCAN+rVV10": -0.4, "optB88-vdW": -0.22, "RPBE": -0.49}}, {"step": "2 H* → H2*, with no saddle by assumption", "times": "17/2", "note": "Many starts of H2* fell apart as they relaxed on the learned potential PET-MAD, so the simulation lets it split and rejoin with no saddle, beside any path that has one. DFT didn't test that.", "reaction_energy_eV": {"rev-vdW-DF2": 0.52, "r²SCAN+rVV10": 0.66, "optB88-vdW": 0.5, "RPBE": 0.49}}, {"step": "H2* → H2(g)", "times": "17/2", "rev-vdW-DF2": [0.78, 0.78, 6.4, 7.8, 8.7], "r²SCAN+rVV10": [0.94, 0.94, 4.7, 6.4, 7.5], "optB88-vdW": [0.69, 0.69, 7.4, 8.6, 9.4], "RPBE": [0.56, 0.56, 8.7, 9.7, 10.4], "log10_prefactor": 14.7}]}]}, "competing_reactions": {"fastest_steps_of_each_reactant_and_ligand": {"RuCl4*": [{"step": "Al(N(CH3)2)2* + RuCl4* → Al(N(CH3)2)2Cl* + RuCl3*", "rev-vdW-DF2": [-0.1, 0.4, 9.0, 9.8, 10.3], "r²SCAN+rVV10": [-0.16, 0.36, 9.5, 10.1, 10.6], "optB88-vdW": [-0.13, 0.39, 9.1, 9.9, 10.4], "RPBE": [-0.12, 0.51, 7.8, 8.8, 9.5], "bonds_at_the_saddle": "Ru–Cl 2.55 Å, Al–Cl 2.69 Å", "log10_prefactor": 13.3}, {"step": "RuCl4* → RuCl3* + Cl*", "values": "as above"}, {"step": "RuCl4* + Al* → RuCl3* + AlCl*", "rev-vdW-DF2": [-0.03, 0.63, 7.2, 8.3, 9.1], "r²SCAN+rVV10": [-0.06, 0.66, 6.9, 8.1, 8.9], "optB88-vdW": [0.0, 0.68, 6.7, 7.9, 8.8], "RPBE": [-0.3, 0.8, 5.3, 6.8, 7.8], "bonds_at_the_saddle": "Ru–Cl 2.66 Å, Cl–Al 2.54 Å", "log10_prefactor": 13.8}, {"step": "RuCl4* → RuCl4(g)", "rev-vdW-DF2": [5.91, 5.91, -43.6, -32.8, -25.3], "r²SCAN+rVV10": [6.32, 6.32, -48.0, -36.4, -28.3], "optB88-vdW": [5.86, 5.86, -43.0, -32.4, -24.9], "RPBE": [4.04, 4.04, -23.7, -16.4, -11.3], "log10_prefactor": 19.1}], "Al(N(CH3)2)3*": [{"step": "Al(N(CH3)2)3* → Al(N(CH3)2)2* + N(CH3)2*", "values": "as above"}, {"step": "Al(N(CH3)2)3* + RuCl4* → Al(N(CH3)2)3Cl* + RuCl3*", "note": "In DFT further bonds parted beyond its top.", "rev-vdW-DF2": [0.63, 1.06, 2.1, 4.2, 5.6], "r²SCAN+rVV10": [0.64, 1.21, 0.5, 2.9, 4.5], "optB88-vdW": [0.59, 0.97, 3.0, 5.0, 6.3], "RPBE": [0.87, 0.97, 3.0, 4.9, 6.3], "bonds_at_the_saddle": "Ru–Cl 3.56 Å, Al–Cl 2.58 Å", "log10_prefactor": 13.5}, {"step": "Al(N(CH3)2)3* → Al(N(CH3)2)3(g)", "rev-vdW-DF2": [2.96, 2.96, -11.1, -5.6, -1.8], "r²SCAN+rVV10": [3.32, 3.32, -14.9, -8.8, -4.5], "optB88-vdW": [2.93, 2.93, -10.8, -5.4, -1.6], "RPBE": [0.65, 0.65, 13.0, 13.1, 13.1], "log10_prefactor": 20.4}], "H2*": [{"step": "H2* → 2 H*", "rev-vdW-DF2": [-0.52, 0.02, 13.0, 13.1, 13.1], "r²SCAN+rVV10": [-0.66, 0.01, 13.0, 13.1, 13.1], "optB88-vdW": [-0.5, 0.03, 13.0, 13.1, 13.1], "RPBE": [-0.49, 0.02, 13.0, 13.1, 13.1], "bonds_at_the_saddle": "H–H 1.18 Å", "log10_prefactor": 13.2}, {"step": "H2* → H2(g)", "values": "as above"}], "N(CH3)2*": [{"step": "N(CH3)2* → CH3NCH2* + H*", "values": "as above"}]}, "the_precursor_alone": {"about": "One dose and purge of the precursor on the clean face at 400 °C, in rev-vdW-DF2's simulation.", "gases_given_off_less_taken_up_per_nm2": {"Cl2(g)": 24, "RuCl4(g)": -20, "AlCl3(g)": 7.5, "RuCl3(g)": 0.031}, "left_on_each_nm2": {"Cl*": 8.1}, "doubt": "For its gases to leave at 400 °C, the model's crowding has to weaken their binding: Cl2's by at least 2.3 eV. On a real face they may stay, or react in another way.", "one_of_its_routes": "RuCl4(g) → Ru(s) + 2 Cl2(g)", "steps": [{"step": "RuCl4(g) → RuCl4*", "values": "as above"}, {"step": "RuCl4* → RuCl3* + Cl*", "values": "as above"}, {"step": "RuCl3* → RuCl2* + Cl*", "values": "as above"}, {"step": "RuCl2* → RuCl* + Cl*", "values": "as above"}, {"step": "RuCl* → Ru* + Cl*", "values": "as above"}, {"step": "2 Cl* → Cl2(g)", "times": "2", "note": "No minimum was found for Cl2*, whose pieces stand for it.", "rev-vdW-DF2": [4.57, 4.57, -32.3, -24.0, -18.1], "r²SCAN+rVV10": [5.01, 5.01, -37.1, -27.9, -21.5], "optB88-vdW": [4.54, 4.54, -32.1, -23.8, -18.0], "RPBE": [3.67, 3.67, -22.8, -16.1, -11.4], "log10_prefactor": 16.2}, {"step": "Ru* → Ru(s)", "values": "as above"}]}, "by_thermodynamics": {"about": "Each reactant's most favourable overall reaction by itself or with the film, whatever its rate, among the calculated solids and this network's gases, by rev-vdW-DF2's free energy at 300 °C.", "RuCl4": {"reaction": "4/3 RuAl(s) + RuCl4(g) → 4/3 AlCl3(s) + 7/3 Ru(s)", "electronic energy, and free energy at 200, 300 and 400 °C with each gas at 1 bar, in eV": {"rev-vdW-DF2": [-5.93, -4.76, -4.53, -4.3], "r²SCAN+rVV10": [-6.05, -4.88, -4.65, -4.42], "optB88-vdW": [-6.16, -4.99, -4.76, -4.54], "RPBE": [-4.02, -2.85, -2.62, -2.4]}, "agreement": "The functionals agree on the sign at 300 °C, where they differ by up to 2.14 eV, or 52% of its mean size."}, "Al(N(CH3)2)3": {"reaction": "4 RuAl(s) + [Al(N(CH3)2)3]2(g) → 6 AlN(s) + 4 Ru(s) + 3 C(s) + 9 CH4(g)", "electronic energy, and free energy at 200, 300 and 400 °C with each gas at 1 bar, in eV": {"rev-vdW-DF2": [-13.65, -18.98, -19.92, -20.84], "r²SCAN+rVV10": [-14.42, -19.75, -20.69, -21.61], "optB88-vdW": [-14.43, -19.76, -20.7, -21.62], "RPBE": [-12.83, -18.16, -19.1, -20.02]}, "agreement": "The functionals agree on the sign at 300 °C, where they differ by up to 1.60 eV, or 8% of its mean size."}, "H2": "none"}, "decomposition_in_the_gas": {"method": "Single points in Gaussian bases in our DFT code, on PBE0-D3(BJ) structures, for the single steps that a search with the learned potential OrbMol-v2 found likeliest. Saddles have transition-state theory's rates, and bonds that break without one a ceiling, from rejoining at every collision. The rates are for 10 Pa of the vapour in 100 Pa of N2, and are forward ones alone, so less is lost where the products rejoin. Surfaces, chains and routes of several steps aren't counted, and can be far faster. Against 5 measured rates of silanes' and aluminium alkyls' eliminations at high pressure, the rates were off by a mean factor of 18.1 in ωB97M-V, 19.8 in PBE0-D3(BJ) and 86.0 in r²SCAN-D4. As free-energy barriers, in ωB97M-V, 8 differences between them of over 0.2 eV (0.68 on average) were 29% off, and 100% had the right sign. So ωB97M-V missed our pass mark (tenfold, with differences under 50% off and 85% right in sign). No transition metal's rate was checked, nor the slowing at low pressure. These rates aren't in the simulation.", "RuCl4": {"fastest_at_400_°C": "RuCl4 → RuCl3 + Cl", "doubts": ["Some of these results are doubtful; see the notes after them."], "log10 of a ceiling on the calculated channels' forward rate per second at 200, 300 and 400 °C": {"ωB97M-V": [-10.2, -6.2, -3.5], "PBE0-D3(BJ)": [-10.6, -6.5, -3.8], "r²SCAN-D4": [-12.3, -7.9, -4.9], "ωB97M(2)": [-12.5, -8.1, -5.0], "CCSD(T)": [-9.8, -5.9, -3.2]}, "notes_on_the_results": {"doubts": ["The fastest channel, RuCl4 → RuCl3 + Cl, needs a change of spin, so its real rate may be lower by many powers of ten."]}}, "Al(N(CH3)2)3": {"fastest_at_400_°C": "Al(N(CH3)2)3 → AlH(N(CH3)2)2 + CH3NCH2", "doubts": ["These are the rates of the route through single Al(N(CH3)2)3 alone, and neither the vapour's rate nor a ceiling on it: at 300 °C it's mostly oligomers, which may decompose far faster by themselves.", "Some of these results are doubtful; see the notes after them."], "log10 of the calculated channels' forward rate per second at 200, 300 and 400 °C": {"ωB97M-V": [-10.5, -5.0, -1.2], "PBE0-D3(BJ)": [-9.6, -4.3, -0.5], "r²SCAN-D4": [-8.3, -3.2, 0.4], "ωB97M(2)": [-10.5, -5.0, -1.2], "CCSD(T)": [-10.8, -5.3, -1.4]}, "notes_on_the_results": {"doubts": ["The splitting of Al2(N(CH3)2)6 isn't counted as decomposition. In ωB97M-V, under 0.1% of the formula units in 10 Pa are single Al(N(CH3)2)3 at 100 °C, and 16.8% at 400 °C. The total lacks their reactions with each other, and the oligomers' own channels."]}}, "H2": {"fastest_at_400_°C": "H2 → 2 H", "log10 of a ceiling on the calculated channels' forward rate per second at 200, 300 and 400 °C": {"ωB97M-V": [-39.8, -31.6, -25.8], "PBE0-D3(BJ)": [-38.0, -30.1, -24.5], "r²SCAN-D4": [-39.4, -31.3, -25.6], "ωB97M(2)": [-39.8, -31.6, -25.8], "CCSD(T)": [-40.2, -31.9, -26.1]}}}}, "simulated_growth": {"about": "Simulated every 25 °C. Growth is the metal's atoms a nm² in the last cycle, and counts from 0.15. It's unlimited, as in chemical vapour deposition, if it's over 30 or if a dose of the precursor by itself still deposits over a quarter as much after 200 to 1,900 s of it, on the shared steps, which lack any traps or routes that this cycle's add. That deposit may then still be changing, by tenfold or more. What one reactant deposits otherwise is named at about that share, and etching is a net loss of the metal. Such rates assume an endless supply of gas. Self-limited growth needn't be saturated, since the cycle may clear the residues that stop a reactant by itself. A window is where growth is self-limited, the metal's share of the deposit is within 9 at.% of the film's, the precursor doesn't go on depositing with its residues, and no foreign solid is named. One is named only if it's favoured at the end of every dose (in unlimited growth, of the precursor's), among the elements and the incomplete set of compounds, nearly all binary, that were calculated. The face also has to hold over one atom a nm² of each of its foreign elements, even if only in whole ligands, so a solid may be favoured within a window too. Of several, the one that gains most for each of its atoms is named, though another may be more stable. Where the cycles swing, and no solid passes that test in all of them, one that passes it in over half of them is named. All four functionals put every checked deposition from a halide, a carbonyl or RuO4 too far uphill, by about half of its enthalpy's mean size, so a lack of growth, or etching, may be false even where they agree.", "doubt": "Any metal from the precursor by itself grows at this compound face's rates, though it would soon cover the face, so such growth may be false. RuCl3 (which is assumed to be as volatile as RuI3) leaves as fast as its vapour pressure in the model allows at 400 to 600 °C in rev-vdW-DF2; 350 to 600 °C in r²SCAN+rVV10; 425 to 650 °C in optB88-vdW. That rate is an upper bound, and the pressure can be several powers of ten off, so any etching, onset or end of growth there is unsure. Each functional takes free RuCl4 at its own lowest spin, with 0 unpaired electrons in rev-vdW-DF2, but 4 in r²SCAN+rVV10. On the face they all began from rev-vdW-DF2's spin, so one that favours another may bind it too weakly, by up to several tenths of an eV. In rev-vdW-DF2 at 325 °C more of the metal goes into Ru2Al3 than into RuAl. It counts as the film because the whole deposit is within 9 at.% of its composition. In rev-vdW-DF2 at 275 to 400 °C a dose converts or removes nearly all of the main solid in the one layer within reach, so with a deeper reach it might go on. Whether rev-vdW-DF2 has a window rests on which adsorbates are assumed to crowd each other.", "rev-vdW-DF2": {"outcomes": {"50 to 150 °C": "no growth of RuAl", "175 °C": "self-limited growth, off the film's composition", "200 to 225 °C": "self-limited growth, off the film's composition, with solid C favoured", "250 °C": "self-limited growth, off the film's composition", "275 °C": "self-limited growth, off the film's composition; a dose converts or removes nearly all of the main solid within reach, so the amounts may depend on that assumed depth", "300 to 325 °C": "self-limited growth; a dose converts or removes nearly all of the main solid within reach, so the amounts may depend on that assumed depth", "350 to 375 °C": "self-limited growth, off the film's composition; a dose converts or removes nearly all of the main solid within reach, so the amounts may depend on that assumed depth", "400 °C": "unlimited growth, off the film's composition; a dose converts or removes nearly all of the main solid within reach, so the amounts may depend on that assumed depth", "425 to 450 °C": "unlimited growth, off the film's composition, with solid C favoured; a dose converts or removes nearly all of the main solid within reach, so the amounts may depend on that assumed depth", "475 to 650 °C": "unlimited growth, off the film's composition, with solid C favoured"}, "°C": [100, 150, 200, 250, 300, 350, 400], "Ru in a cycle": [0, 0.11, 4.1, 5.2, 14, 17, 32], "Al in a cycle": [0, 0, 0.6, 1.0, 14, 32, 64], "Ru from the precursor alone": [0, 0, 0.011, 0.28, 1.5, 2.7, 12], "earlier_cycles_that_did_grow_where_the_last_doesn't,_if_ten_or_more": {"150 °C": 49}, "at_150_°C_where_the_cycles_give_no_growth": {"left_on_each_nm2": {"RuCl4*": 3.2, "N*": 3.1, "H*": 2.6, "NH*": 2.0}, "most_limiting_step": "Cl* + H* → HCl*, in the dose and purge of H2. Its barrier on the bare face is 1.68 eV. Made ten times faster both ways, it raises the growth a few cycles later from 0.11 to 0.38, the most of 10 tried that pile up no residue. Over the last 20 of 200 more cycles the mean growth is 0.38 with that haste, and 0.11 without."}}, "r²SCAN+rVV10": {"outcomes": {"50 °C": "no growth of RuAl, with solid AlCl3 favoured", "75 to 100 °C": "no growth of RuAl", "125 °C": "no growth of RuAl, with solid AlN favoured", "150 to 175 °C": "no growth of RuAl", "200 to 325 °C": "self-limited growth, off the film's composition", "350 °C": "self-limited growth, off the film's composition; a dose converts or removes nearly all of the main solid within reach, so the amounts may depend on that assumed depth", "375 °C": "self-limited growth; a dose converts or removes nearly all of the main solid within reach, so the amounts may depend on that assumed depth", "400 to 550 °C": "self-limited growth, off the film's composition; a dose converts or removes nearly all of the main solid within reach, so the amounts may depend on that assumed depth", "575 °C": "the cycles deposit an excess of the co-reactant's metal, off the film's composition; a dose converts or removes nearly all of the main solid within reach, so the amounts may depend on that assumed depth", "600 to 650 °C": "the cycles deposit an excess of the co-reactant's metal, off the film's composition; a dose converts or removes nearly all of the main solid within reach, so the amounts may depend on that assumed depth; the co-reactant by itself, from the clean face, goes on depositing its own metal"}, "°C": [100, 150, 200, 250, 300, 350, 400], "Ru in a cycle": [0, 0, 1.9, 4.5, 4.3, 6.8, 16], "Al in a cycle": [0, 0, 0, 0.82, 0.92, 4.5, 27], "Ru from the precursor alone": [0, 0, 0, 0.013, 0.14, 0.82, 1.1], "at_175_°C_where_the_cycles_give_no_growth": {"left_on_each_nm2": {"H*": 7.9, "NH*": 7.8, "RuCl4*": 3.3, "N*": 0.79}, "most_limiting_step": "Cl* + H* → HCl*, in the dose and purge of H2. Its barrier on the bare face is 1.87 eV. Made ten times faster both ways, it raises the growth a few cycles later from 0.051 to 0.23, the most of 13 tried that pile up no residue. Over the last 20 of 200 more cycles the mean growth is 0.23 with that haste, and 0.051 without."}}, "optB88-vdW": {"outcomes": {"50 to 150 °C": "no growth of RuAl", "175 to 225 °C": "self-limited growth, off the film's composition, with solid C favoured", "250 °C": "self-limited growth, off the film's composition", "275 to 325 °C": "self-limited growth; a dose converts or removes nearly all of the main solid within reach, so the amounts may depend on that assumed depth", "350 to 375 °C": "self-limited growth, off the film's composition; a dose converts or removes nearly all of the main solid within reach, so the amounts may depend on that assumed depth", "400 °C": "unlimited growth, off the film's composition; a dose converts or removes nearly all of the main solid within reach, so the amounts may depend on that assumed depth", "425 to 450 °C": "unlimited growth, off the film's composition, with solid C favoured; a dose converts or removes nearly all of the main solid within reach, so the amounts may depend on that assumed depth", "475 to 650 °C": "unlimited growth, off the film's composition, with solid C favoured"}, "°C": [100, 150, 200, 250, 300, 350, 400], "Ru in a cycle": [0, 0.035, 3.2, 6.5, 15, 17, 26], "Al in a cycle": [0, 0, 0.31, 2.1, 17, 30, 54], "Ru from the precursor alone": [0, 0, 0.008, 0.19, 1.3, 2.2, 8.2], "earlier_cycles_that_did_grow_where_the_last_doesn't,_if_ten_or_more": {"150 °C": 19}, "at_150_°C_where_the_cycles_give_no_growth": {"left_on_each_nm2": {"RuCl4*": 3.2, "NH*": 3.2, "N*": 0.87, "Al(N(CH3)2)3Cl*": 0.58}, "most_limiting_step": "RuCl4* → RuCl4(g), in the dose and purge of Al(N(CH3)2)3. Its barrier on the bare face is 5.86 eV. Made ten times faster both ways, it raises the growth a few cycles later from 0.035 to 0.1, the most of 14 tried that pile up no residue. Over the last 20 of 200 more cycles the mean growth is 0.1 with that haste, and 0.035 without."}}, "RPBE": {"outcomes": {"50 °C": "self-limited growth, off the film's composition", "75 to 125 °C": "self-limited growth, off the film's composition, with solid C favoured", "150 to 200 °C": "no growth of RuAl, with solid C favoured", "225 to 250 °C": "self-limited growth, off the film's composition, with solid C favoured", "275 to 325 °C": "self-limited growth, off the film's composition", "350 to 400 °C": "self-limited growth, off the film's composition, with solid C favoured", "425 to 650 °C": "unlimited growth, off the film's composition, with solid C favoured"}, "°C": [100, 150, 200, 250, 300, 350, 400], "Ru in a cycle": [1.6, 0.023, 0.11, 0.71, 1.1, 0.61, 0.63], "Al in a cycle": [0, 0, 0, 0, 0, 0, 0], "Ru from the precursor alone": [0, 0, 0, 0, 0, 0, 0.078]}, "rev-vdW-DF2, if every adsorbate crowds every other": {"50 °C": "no growth of RuAl, with solid AlCl3 favoured", "75 to 175 °C": "no growth of RuAl", "200 to 275 °C": "self-limited growth, off the film's composition", "300 to 625 °C": "unlimited growth, off the film's composition", "650 °C": "unlimited growth, off the film's composition, with solid C favoured"}, "rev-vdW-DF2, if a metal atom can join or leave the film with one halogen, as at a kink": {"50 to 150 °C": "no growth of RuAl", "175 °C": "self-limited growth, off the film's composition", "200 to 225 °C": "self-limited growth, off the film's composition, with solid C favoured", "250 °C": "self-limited growth, off the film's composition", "275 °C": "self-limited growth, off the film's composition; a dose converts or removes nearly all of the main solid within reach, so the amounts may depend on that assumed depth", "300 to 325 °C": "self-limited growth; a dose converts or removes nearly all of the main solid within reach, so the amounts may depend on that assumed depth", "350 to 375 °C": "self-limited growth, off the film's composition; a dose converts or removes nearly all of the main solid within reach, so the amounts may depend on that assumed depth", "400 °C": "unlimited growth, off the film's composition; a dose converts or removes nearly all of the main solid within reach, so the amounts may depend on that assumed depth", "425 to 450 °C": "unlimited growth, off the film's composition, with solid C favoured; a dose converts or removes nearly all of the main solid within reach, so the amounts may depend on that assumed depth", "475 to 650 °C": "unlimited growth, off the film's composition, with solid C favoured"}}, "one_simulated_cycle": {"about": "Cycle 100 of rev-vdW-DF2's simulation at 325 °C, on each nm². Only the largest amounts are given.", "doses": [{"dose": "RuCl4", "gases_given_off_less_taken_up": {"AlCl3(g)": 16, "RuCl4(g)": -16, "Cl2(g)": 2.9}, "left_after_its_purge": {"Cl*": 7.8, "N*": 3.4, "C2*": 0.49}, "change_in_solids": {"Ru(s)": 22, "RuAl(s)": -3.0, "Ru2Al3(s)": -1.7, "RuAl2(s)": -0.077}}, {"dose": "Al(N(CH3)2)3", "gases_given_off_less_taken_up": {"H2(g)": 170, "HCN(g)": 74, "CH3NCH2(g)": 38, "C2H2(g)": 30, "[Al(N(CH3)2)3]2(g)": -20, "Al(N(CH3)2)2Cl(g)": 7.9, "Al(N(CH3)2)3(g)": -4.3}, "left_after_its_purge": {"Al*": 7.9, "C2*": 6.8, "N*": 2.7, "Al(N(CH3)2)*": 1.4, "CHC*": 0.082}, "change_in_solids": {"Ru(s)": -22, "RuAl(s)": 13, "Ru2Al3(s)": 4.5, "RuAl2(s)": 0.25}}, {"dose": "H2", "gases_given_off_less_taken_up": {"H2(g)": -16, "C2H4(g)": 5.2, "CH4(g)": 4.6, "HCN(g)": 0.63, "NH3(g)": 0.0092}, "left_after_its_purge": {"Al*": 7.9, "N*": 3.4, "C*": 0.98}, "change_in_solids": {"RuAl(s)": -2.8, "Ru2Al3(s)": 1.4}}]}, "simulated_window_up_to_400_°C": {"rev-vdW-DF2": "300 to 325 °C", "r²SCAN+rVV10": "375 °C", "optB88-vdW": "275 to 325 °C", "RPBE": "none", "agreement": "The functionals disagree on whether there is one.", "rev-vdW-DF2, if every adsorbate crowds every other": "none", "rev-vdW-DF2, if a metal atom can join or leave the film with one halogen, as at a kink": "300 to 325 °C", "solids_within_a_cycle": "At 325 °C rev-vdW-DF2 favours solid C after Al(N(CH3)2)3, by 1.22 eV an atom; and AlN after H2, by 0.78 eV an atom. The model keeps such atoms on top, for another dose to remove, so a real film may be less pure, or that solid.", "self-limited growth, without the window's other conditions": {"rev-vdW-DF2": "175 to 375 °C", "r²SCAN+rVV10": "200 to 400 °C", "optB88-vdW": "175 to 375 °C", "RPBE": "50 to 125 and 225 to 400 °C"}}}